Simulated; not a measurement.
{"formula": "BaAcFeO4", "space_group": "I4mm", "property": "orbital make-up of the electronic states", "method": {"name": "r²SCAN+U (U = 2.5 eV on Fe), with Löwdin's projections of the states", "program": "our DFT code", "known_error": "In our tests on eleven compounds of Cr to Ni, VASP's U, which acts on other orbitals than our DFT code's, gave the d states 1 to 9 points more of the valence edge, in one made the lowest empty state another band's, and moved the d states' centre up by up to 0.4 eV and the anion's p down by up to 0.6 in the five where those were compared, while another choice of orbitals often changes a share by 10 to 60% of itself."}, "notes": ["Our DFT code projects the states on free atoms' orbitals, made orthogonal by Löwdin's method, and our own script averages over energy, so counts and shares are approximate.", "A shell's centre is the mean energy of the middle 80% of its filled states, over all its element's atoms, and its marks are the means around their 10% and 90% points. Its count includes its share of the bonds, so a formally empty shell has one too.", "What a shell has below the lowest energy that is counted, as in the 2s bands of N, O and F, is left out, so its count can be short.", "Energies are from the valence-band top, and states are counted down to −12 eV, or −17 for Ba 5p. A shell may have gaps between its marks, so its centre is a mean and needn't be a level. Weight in a distant band can pull a mark far out, and the centre too.", "The U lowers the filled states of the shell that it acts on and raises the empty ones, so these figures depend on its size.", "The shares of the highest filled and the lowest empty state are means over any states that are degenerate with them. Those within 0.3 eV can differ, since a flatter band nearby can outweigh that state.", "The rest of the states lies in shells that aren't named, such as most elements' outer s, or in no orbital, as between the atoms. Most metals' empty p shells aren't projected on, so their neighbours' counts and shares take in part of that weight.", "The empty d shell of Ba is projected on for the shares, and not for the counts.", "The d shells of Ba and Ac are wide enough to take in part of the neighbours' states, so their weight in the filled states can be too high.", "The f shell of Ac is empty in the free atom, so its count is mixed in from other states, and its weight in the filled states depends much on the projection.", "These states are calculated without spin–orbit coupling, which would split Ba 5p.", "The remaining notes are on the crystal's structure and ground state.", "In our tests on oxides, the gap in r²SCAN with a U missed measured ones by 0.5 eV on average, and was about as often too wide as too narrow.", "r²SCAN+U can choose the wrong magnetic order, or give one to a crystal that really has none."], "values": {"filled_shells": {"Ba 5p": {"electrons_per_atom": 5.8, "centre_eV": -10.69, "lower_mark_eV": -11.0, "upper_mark_eV": -9.2}, "Fe 3d": {"electrons_per_atom": 5.7, "centre_eV": -5.38, "lower_mark_eV": -6.4, "upper_mark_eV": -1.5}, "Ac 6d": {"electrons_per_atom": 1.1, "centre_eV": -2.43, "lower_mark_eV": -5.4, "upper_mark_eV": -1.2}, "Ac 5f": {"electrons_per_atom": 0.4, "centre_eV": -2.2, "lower_mark_eV": -6.3, "upper_mark_eV": -0.8}, "O 2p": {"electrons_per_atom": 5.1, "centre_eV": -1.92, "lower_mark_eV": -4.4, "upper_mark_eV": -0.6}}, "shares_within_0.3_eV_of_the_valence_band_top_percent": {"O 2p": 77, "Fe 3d": 15, "Ac 6d": 1, "Ba 5d": 1, "Ac 5f": 1, "the rest": 5}, "shares_within_0.3_eV_of_the_conduction_band_bottom_percent": {"Fe 3d": 86, "O 2p": 8, "Ac 6d": 2, "Ba 5d": 2, "Ac 5f": 1, "the rest": 1}, "shares_of_the_highest_filled_state_percent": {"O 2p": 80, "Fe 3d": 16, "Ac 5f": 1, "the rest": 3}, "shares_of_the_lowest_empty_state_percent": {"Fe 3d": 79, "O 2p": 8, "Ba 5d": 6, "Ac 6d": 6, "Ac 5f": 1, "the rest": 1}}, "structure": {"cell": {"a": 3.983, "c": 13.205}, "sites": [["Ba", "2a", 0, 0, 0], ["Fe", "2a", 0, 0, 0.3626], ["Ac", "2a", 0, 0, 0.7178], ["O", "2a", 0, 0, 0.196], ["O", "2a", 0, 0, 0.5208], ["O", "4b", 0, 0.5, 0.3486]], "relaxed_in": "r²SCAN+U (U = 2.5 eV on Fe)", "starting_structure": "a calculated one from the Alexandria database"}, "ground_state": {"method": "r²SCAN+U", "program": "our DFT code", "energy_above_hull_meV_per_atom": 0, "magnetic_order": "antiferromagnetic"}, "notes_on_the_results": {"notes": ["The highest energy at which Ba 5p holds most of the states is −10.41 eV, and the next band begins 3.55 eV above that."]}, "run_times": {"this_property": ["Our DFT code, r²SCAN+U single point with density of states, 2 runs (14 atoms, 5×5×5 k-mesh, 1,210-point k-mesh for the density of states, spin-polarised): 1.9 to 3.1 min each on 16 vCPUs (Intel Xeon).", "Of these, the runs added for the analysis of the shells (methods run: r²SCAN+U) used 50 vCPU-minutes.", "Of these, the runs added for the analysis of the band edges (methods run: r²SCAN+U) used 30 vCPU-minutes.", "A calculation may also rest on runs that weren't added for it."]}}